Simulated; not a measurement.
{"formula": "Hf2BSe", "space_group": "R-3m", "property": "relaxed structure and formation energy", "method": {"name": "r²SCAN", "program": "dft", "known_error": "On compounds other than oxides and halides in our tests, it missed measured formation enthalpies by 0.06 eV per atom and volumes by 1.6% on average. Its competing phases and elements may have used any of our builds. Put on one zero, their energies agreed within 0.13 meV per atom in nine of ten, but about one magnetic run in fifty ended in another state."}, "notes": ["A learned potential took the relaxation's first steps, and DFT finished it. No distortion of lower symmetry was looked for, except any that an order of spins or orbitals brings, so the crystal may be unstable against one.", "The values with spin–orbit coupling rest on a further run, with no atom moved. All the others leave it out.", "The hull is built from a list of measured and predicted phases of these elements, in the same method. Most of those were relaxed by a learned potential and then loosely by DFT, which in a few left the potential's cell as it was.", "In our tests the cohesive energies of 22 transition metals missed by 0.4 eV per atom on average, and a compound carries its elements' errors in proportion.", "The states at the Fermi level are averaged over about 0.1 eV."], "structure": {"cell": {"a": 3.54, "c": 18.785}, "sites": [["Hf", "6c", 0, 0, 0.268], ["B", "3a", 0, 0, 0], ["Se", "3b", 0, 0, 0.5]], "relaxed_in": "r²SCAN", "before_relaxation": {"source": "a calculated one from the Alexandria database", "space_group": "R-3m", "cell": {"a": 3.545, "c": 18.897}, "sites": [["Hf", "6c", 0, 0, 0.2681], ["B", "3a", 0, 0, 0], ["Se", "3b", 0, 0, 0.5]]}}, "values": {"formation_energy_eV_per_atom": -1.131, "energy_above_hull_meV_per_atom": 55, "cohesive_energy_eV_per_atom": 6.49, "band_gap_eV": 0.0, "states_at_fermi_level_per_eV_per_atom": 0.29, "unenhanced_sommerfeld_coefficient_mJ_per_K2_per_mol_of_atoms": 0.69, "density_g_per_cm3": 10.91, "volume_Å3_per_atom": 16.99, "magnetic_order": "none", "formation_energy_with_spin_orbit_eV_per_atom": -1.127, "band_gap_with_spin_orbit_eV": 0.0, "states_at_fermi_level_with_spin_orbit_per_eV_per_atom": 0.3, "dimensions_of_bonding": 3, "is_polar": false, "nearest_neighbours_Å": {"Hf–B": 2.38, "Hf–Se": 2.79}, "neighbours": {"Hf": "3 B at 2.38 Å, 3 Se at 2.79 Å and 9 Hf (3 at 3.19 and 6 at 3.54 Å) [HfB₃Se₃ octahedron, angles 79 to 96°]", "B": "6 Hf at 2.38 Å", "Se": "6 Hf at 2.79 Å"}, "lowest_mixture_of_other_formulas": [{"formula": "HfB2", "space_group": "P6/mmm", "share_of_atoms": 0.375, "formation_energy_eV_per_atom": -1.07, "structure_is_from": "the Materials Project"}, {"formula": "Hf2Se", "space_group": "P6_3/mmc", "share_of_atoms": 0.375, "formation_energy_eV_per_atom": -0.932, "structure_is_from": "the Materials Project"}, {"formula": "HfSe", "space_group": "P-6m2", "share_of_atoms": 0.25, "formation_energy_eV_per_atom": -1.331, "structure_is_by_analogy": true}], "energy_above_that_mixture_meV_per_atom": -48}, "notes_on_the_results": {"notes": ["Through its 3 Se, Hf shares edges with 3 Hf, and corners with 9 Hf (Hf–Se–Hf 79 to 180°). That count leaves out B.", "The formation energy is relative to hcp Hf, α-rhombohedral B and trigonal Se.", "The crystal lies 55 meV per atom above another structure of this formula, one from our own calculations in space group P6_3/mmc. That structure has a formation energy of −1.186 eV per atom and 16.9 Å³ per atom, and is listed with 8 atoms in its primitive cell. On its own mesh of k-points, that structure's gap is zero in r²SCAN.", "The relaxed crystal is itself among the listed phases, one from Alexandria.", "No lower state came from starting with parallel spins."]}, "run_times": {"relaxation_and_ground_state": ["The learned potential PET-MAD, first guess at the structure, which DFT may not use (4 atoms): 13 s on 4 vCPUs (AMD EPYC).", "r²SCAN single point, 4 runs (4 atoms): from 5 s to 9 s (both of those: 500 k-points, spin-polarised, light settings) on 4 vCPUs (AMD EPYC), summing to 27 s.", "r²SCAN relaxation (4 atoms, 578 k-points, 6 steps): 12 s on 4 vCPUs (AMD EPYC).", "r²SCAN relaxation (4 atoms, 4,000 k-points, 6 steps): 14 s on 16 vCPUs (AMD EPYC).", "r²SCAN single point with band energies (4 atoms, 784 k-points, bands at 319 k-points): 17 s on 4 vCPUs (AMD EPYC).", "r²SCAN single point with density of states (4 atoms, 2,048 k-points): 19 s on 4 vCPUs (AMD EPYC).", "r²SCAN+SOC single point with density of states (4 atoms, 2,048 k-points): 16 s on 16 vCPUs (AMD EPYC).", "Together these used 14 vCPU-minutes."]}}